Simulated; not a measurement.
{"formula": "Sr4SbAsO", "space_group": "I4mm", "property": "point defect", "of": {"defect": "Sb vacancy"}, "method": {"name": "HSE06 supercell at one k-point, with the atoms held where r²SCAN+rVV10 left them after a search in PBEsol, and corrected for its size", "program": "VASP 6.6.1, with our DFT code for the band gap and the permittivities, and pydefect 0.10.1 for the correction", "known_error": "Seven anion vacancies' levels were 0.5 eV from measured ones on average."}, "notes": ["Charges from +3 to −1 were calculated, in a supercell of 56 atoms whose images lie 9.7 Å apart. There, at one mean-value k-point, away from Γ, VASP relaxed nine defect structures with PBEsol, and then, with r²SCAN+rVV10, the best at each charge that the defect held. A relaxation stops, often at its first step in the second functional, once it is predicted to gain under 4 meV more in the first or 8 meV in the second, and that gain is counted. One that runs out of steps may have up to 50 meV left. The size correction (after Kumagai and Oba) uses a static permittivity of 14 to 21 by axis.", "A shallow level's depth isn't the hybrid's own, since the model takes its mass and permittivity from the study in r²SCAN.", "The remaining notes are on the crystal's structure and ground state.", "The gap in r²SCAN+rVV10 is typically 20 to 30% too narrow, by our tests.", "With spin–orbit coupling a gap in r²SCAN+rVV10 is usually too narrow, so it needn't be nearer the real one than the gap without."], "caution": "Some of these results are doubtful; see the notes after them.", "values": {"host_band_gap_eV": 1.74, "stable_charges": [2, 1, 0], "transition_levels": [{"charges": "+2/+1", "above_valence_band_eV": 0.62, "below_conduction_band_eV": 1.12}, {"charges": "+1/0", "above_valence_band_eV": 1.73, "below_conduction_band_eV": 0.01, "kind": "shallow donor"}]}, "structure": {"cell": {"a": 4.871, "c": 17.063}, "sites": [["Sr", "2a", 0, 0, 0], ["Sr", "2a", 0, 0, 0.3498], ["Sr", "4b", 0, 0.5, 0.1608], ["Sb", "2a", 0, 0, 0.8039], ["As", "2a", 0, 0, 0.5317], ["O", "2a", 0, 0, 0.1465]], "relaxed_in": "r²SCAN+rVV10", "starting_structure": "a calculated one, made by putting other elements into a structure from the Materials Project or the Crystallography Open Database and relaxing it with the learned potential PET-OMat"}, "ground_state": {"method": "r²SCAN+rVV10", "program": "our DFT code", "energy_above_hull_meV_per_atom": 0, "magnetic_order": "none"}, "notes_on_the_results": {"notes": ["VASP then ran HSE06 on four of the defect's structures and on the perfect cell, with the atoms held. Those are the states that were stable in r²SCAN or might become so, and the hybrid hasn't tested any other charge. The valence-band top is the perfect cell's highest level, moved by r²SCAN's step from its k-point to the true top, and the gap of 1.7 eV is HSE06's by our DFT code. These values leave out spin–orbit coupling, which narrows the ground state's gap by 0.13 eV.", "As the Fermi level rises through the gap, the defect's charge goes from +2 to +1, then 0. (+2/+1) lies 0.62 eV above the valence-band top and 1.12 eV below the conduction-band bottom. (+1/0) is shallow: no deeper state of its electron was found, and a hydrogen-like model with a calculated band mass of 0.28 free-electron masses binds it by roughly 0.011 eV. No negative state was found to be stable in the gap.", "Counting from the valence-band top, the study from r²SCAN+rVV10's energies, in the same gap, has (+2/+1) at 0.59 eV; (+1/0) shallow, about 0.011 eV from the conduction-band bottom by a hydrogen-like model.", "At a charge of +2, with one unpaired electron, its 9 nearest Sr (at first 3.35 to 3.53 Å away) move about 0.1 Å outwards. At a charge of +1, its 9 nearest Sr (at first 3.35 to 3.53 Å away) move about 0.05 Å outwards.", "No search was made for a distortion that traps its electron on the host's atoms, and one so light is taken to stay free."]}, "run_times": {"this_property": ["Our DFT code, r²SCAN single point, 2 runs (7 atoms): 9 s (75 k-points) and 14 s (243 k-points) on 4 vCPUs (AMD EPYC).", "Our DFT code, r²SCAN single point with band energies, 6 runs (7 atoms, 75 k-points): from 7 s (bands at 6 k-points) to 19 s (bands at 50 k-points) on 4 vCPUs (AMD EPYC), summing to 62 s.", "Our DFT code, HSE06 single point (7 atoms, 72 k-points): 33 s on 16 vCPUs (AMD EPYC).", "Our DFT code, r²SCAN single point with band energies (7 atoms, 147 k-points, bands at 4 k-points): 13 s on 4 vCPUs (Intel Xeon).", "Our DFT code, r²SCAN DFPT Γ-point phonons, permittivity and Born charges with their ground state (7 atoms, 72 k-points, 576-point k-mesh for the density and further k-points of its own for the field's response): 1.9 min on 16 vCPUs (Intel Xeon).", "pydefect, finite-size charge corrections, 14 runs: 2 to 3 s each on 4 vCPUs, summing to 32 s.", "Its runs, timed or not, include those on the perfect crystal, and the semilocal search for the defect's structures."]}}